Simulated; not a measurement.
{"formula": "NdRh3B2", "space_group": "P6/mmm", "property": "orbital make-up of the electronic states", "method": {"name": "r²SCAN, with Löwdin's projections of the states", "program": "our DFT code", "known_error": "In our tests on 61 crystals, our DFT code and VASP agreed within 0.05 eV on a centre and 1 point on a share nine times in ten, but another choice of orbitals often changes a share by 10 to 60% of itself, and typically moves a centre by 0.1 eV, or by 0.3 for an early metal's d and 0.7 for a metal's p."}, "notes": ["Our DFT code projects the states on free atoms' orbitals, made orthogonal by Löwdin's method, and our own script averages over energy, so counts and shares are approximate.", "A shell's centre is the mean energy of the middle 80% of its filled states, over all its element's atoms, and its marks are the means around their 10% and 90% points. Its count includes its share of the bonds, so a formally empty shell has one too.", "Energies are from the Fermi level, and states are counted down to −12 eV, or −17 for Nd 5d and B 2p. A shell may have gaps between its marks, so its centre is a mean and needn't be a level. Weight in a distant band can pull a mark far out, and the centre too.", "Densities of states are of both spins, and are converged to about 5%, except beside narrow peaks and in dips. Those at the Fermi level are averaged over about 0.1 eV, so beside a steep edge they take in its tail.", "The rest of the states lies in shells that aren't named, such as most elements' outer s, or in no orbital, as between the atoms. Most metals' empty p shells aren't projected on, so their neighbours' counts and shares take in part of that weight.", "The d shell of Nd is wide enough to take in part of the neighbours' states, so its weight in the filled states and at the Fermi level can be too high.", "The remaining notes are on the crystal's structure and ground state.", "Nd is calculated as trivalent, with its 4f electrons held in the core, so their moment and levels are left out. Its PAW file is pslibrary's, regenerated with an added f projector that was set by agreement with VASP."], "structure": {"cell": {"a": 5.458, "c": 3.124}, "sites": [["Nd", "1a", 0, 0, 0], ["Rh", "3g", 0.5, 0, 0.5], ["B", "2c", "1/3", "2/3", 0]], "relaxed_in": "r²SCAN", "starting_structure": "a measured one from the Crystallography Open Database"}, "values": {"filled_shells": {"Nd 5d": {"electrons_per_atom": 2.1, "centre_eV": -3.04, "lower_mark_eV": -6.6, "upper_mark_eV": -0.6}, "Rh 4d": {"electrons_per_atom": 8.2, "centre_eV": -3.25, "lower_mark_eV": -6.0, "upper_mark_eV": -1.3}, "B 2p": {"electrons_per_atom": 2.4, "centre_eV": -4.2, "lower_mark_eV": -6.3, "upper_mark_eV": -1.1}}, "states_at_the_fermi_level_per_eV_per_atom": 0.46, "mean_states_per_eV_per_atom_in_ranges_from_the_fermi_level": {"−1.5 to 0 eV": 0.47, "−0.3 to 0 eV": 0.44, "0 to 0.3 eV": 0.45, "0 to 1.5 eV": 0.4}, "shares_at_the_fermi_level_percent": {"Rh 4d": 49, "B 2p": 21, "Nd 5d": 19, "the rest": 11}, "states_at_the_fermi_level_per_eV_per_atom_of_its_element": {"Nd 5d": 0.54, "Rh 4d": 0.46, "B 2p": 0.29}}, "ground_state": {"method": "r²SCAN", "program": "our DFT code", "energy_above_hull_meV_per_atom": 13, "magnetic_order_without_4f_moments": "none"}, "notes_on_the_results": {"notes": ["Within 1.5 eV of the Fermi level the density of states, per eV and atom and averaged over about 0.1 eV, is highest (1.04) at the lower end of that range. Within 1.5 eV of the Fermi level it is lowest (0.33) at −0.95 eV."]}, "run_times": {"this_property": ["Our DFT code, r²SCAN single point with density of states (6 atoms, 704 k-points, 4,116-point k-mesh for the density of states): 23 s on 4 vCPUs (AMD EPYC)."]}}